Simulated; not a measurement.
{"series": "Guests put into the same voids of amorphous Ru₇₀Ta₃₀, in which only the guest changes", "guest": "Ga", "host": "amorphous Ru₇₀Ta₃₀", "what": "One extra Ga atom, put in turn into each cell's roomiest void and the roomiest that lies 4.5 Å or more from that, and the lowest way that was found out of the place in which it comes to rest. That can be the site of a host atom, which it has pushed away. These are single hops, often uphill or with neighbours moving too, and not a path across the film.", "method": "Plane-wave PAW DFT in our DFT code, in neutral cells at the host's own lattice, with a Gaussian smearing of 0.1 eV and no vibrational terms. r²SCAN relaxed the atoms to about 0.025 eV/Å, and ran climbing-image elastic bands to 0.06, at the one k-point (¼, ¼, ¼) and without the program's default test that a top has only one unstable direction. Its energies are single points with a search for lower electronic states, on a shifted 2×2×2 mesh, with a smooth cutoff centred on 510 eV, and are extrapolated to no smearing. PBEsol and RPBE have the same structures, scaled to the host's volume in that functional, with no relaxation or search of their own, so a very low barrier can come out negative. They start from r²SCAN's state, or for a foreign guest from V to Ni afresh, with a moment on it.", "search": "The learned potential PET-MAD-S 1.6 let the guest fall, up to six times, to any lower state that it found within 2 Å or behind a barrier under 0.3 eV. It then pulled it in up to 16 directions until it rested in a well 2 Å or more away, and relaxed up to six of those paths. r²SCAN ran up to four of the lowest. From r²SCAN's start, another learned potential then made bands to up to 32 points around the guest, and r²SCAN ran up to three of the lowest. Where r²SCAN met a lower start, both searches proposed again from there, for up to six rounds in all. r²SCAN's lowest band from the last start that moves the guest 1.8 Å or more is given, with any that ends in a well preferred. In 1 of the voids a like guest's result pointed to a much lower path or site, so its path, or its whole structure with this guest in its place, was tried too, with more rounds from any lower start. ", "definitions": "The solution energy is the cell's with the guest, less the host's and that of an atom of the guest's element. Where the host relaxed to a lower state once the guest was taken out, that state is the reference (host_settled_by_eV). The barrier is the path's top over its start, and the top over the element is the sum of those two. Any settling of the glass along the path counts in its top and end. An element's reference is its crystal, relaxed in each functional: orthorhombic (α) Ga. A rate is (kT/h) exp(−barrier/kT), with that prefactor assumed, for a guest that is already at the start. It ignores the hop back, and so is no rate of diffusion. Neighbours lie within 0.45 Å of the sum of the two covalent radii. Charges and volumes are Bader's, and are null where the program warned of unstable basins at or beside the guest, and for Be, whose charges proved erratic. Moments are Hirshfeld's, and in a host that is otherwise no magnet a small one on the cell alone may be an artefact. atoms_near lists those within 3.6 Å of the guest, by their x, y and z from it in Å. band is at the one k-point, and gives each image's distance of the guest from its start in Å, and its energy in eV. Of the other bands, an unfinished one was usually stopped as too high, so its top is no saddle, and one to no well ends under 0.05 eV below its top. band's_warnings are the program's own codes. estimated_change_at_a_relaxed_volume_eV comes from the pressures and the bulk modulus, and isn't included in any value.", "lab_check": "This missed its check. In 16 scored cases in glasses of metals alone, the main method's mean barrier was on average 48% from the measured activation energy of diffusion (Hahn et al., 1987; Dörner and Mehrer, 1991; Sharma et al., 1994; Faupel et al., 2003; Rigoni et al., 2024), and too low in all, where our mark was 20%. So these single hops' barriers and rates shouldn't be taken for those of long-range diffusion. Changes between guests in one glass were off by a mean of 0.18 eV, or 65% of their measured size, and 8 of the 8 over 0.3 eV had the right sign. Ag's mean barrier in CuZr was 32% over a doubtful measurement that we had set aside beforehand. No solution energy was checked.", "known_errors": "Sites differ, so in nitrides and carbides a case's mean solution energy has a standard error of about 0.24 eV (34% of its typical size), and its mean barrier one of 0.23 eV (18%). In other hosts those are 0.16 eV (26%) and 0.18 eV (16%). A missed path leaves a barrier too high, and a missed site leaves a solution energy too high and usually its barrier too low. A settling of the glass that no run exposed counts as binding, and leaves a solution energy too low. The later rounds of the search lowered the first round's top by over 0.1 eV in 161 of 791 voids. In 5% of hops the motion across the top is chiefly the host's, so the barrier of the guest's own step may differ. In 15 cases, a search twice as hard from another seed moved 90 solution energies by a mean of 0.24 eV (31% of their mean size): 22 down and 14 up by over 0.1 eV, and at worst by 2.0. It moved 88 barriers by a mean of 0.29 eV (22% of their mean size): 22 down and 24 up by over 0.1 eV, and at worst by 2.5. It moved those 15 cases' mean barriers by a mean of 0.16 eV (12% of their mean size). Going from the one k-point to the mesh moved 1309 barriers of voids and vacancies by a mean of 0.05 eV (5% of their mean size), and a 3×3×3 mesh then moved 16 voids' barriers by a mean of 0.02 eV (1% of their mean size). VASP's r²SCAN, on the same structures, differed from 23 barriers by a mean of 0.005 eV (0.5% of their mean size). The test of a top's order left 13 voids' barriers unchanged, 12 of them in metallic glasses. Three more, in trial cells of nitrides, gave no comparison, as the repeat found a lower start. No larger cell was tried.", "the_host": {"cells": "3 periodic cells with no surface, chosen from four or five for a low energy and no strong Bragg peak, though so small a cell can be partly ordered or demixed. Learned potentials quenched them from the melt (NEP89, under 1 GPa, at about 100 K/ps; PET-MAD-S 1.6 at about 60 K/ps). The learned PET-MAD-S 1.6 annealed each briefly and kept whichever of 460 or more local disturbances, swaps of unlike atoms among them, lowered it, and r²SCAN relaxed it to about zero stress. Such a glass can still settle further, and a deposited film can be more porous, less pure or crystalline.", "atoms_in_a_cell": {"Ru": 70, "Ta": 30}, "in_r²SCAN_without_spin": {"density_g_cm3": 13.65, "one_cell's_rough_bulk_modulus_GPa": 280, "states_at_the_Fermi_level_per_eV_and_atom": 0.82, "mean_Bader_charges_e": {"Ru": -0.55, "Ta": 1.28}}}, "over_the_voids": {"solution_energy_eV": {"count": 6, "mean": {"r²SCAN": -0.49, "PBEsol": -0.54, "RPBE": -0.37}, "r²SCAN's_range": [-1.37, 0.3], "r²SCAN's_standard_error": 0.27, "methods'_agreement_beyond_0.05_eV": {"on_each_member's_sign": {"agree": 6, "disagree": 0}, "on_each_pair's_order": {"agree": 15, "disagree": 0}}}, "barrier_eV": {"count": 6, "mean": {"r²SCAN": 1.41, "PBEsol": 1.46}, "r²SCAN's_range": [0.71, 2.24], "r²SCAN's_standard_error": 0.24, "methods'_agreement_beyond_0.05_eV": {"on_each_member's_sign": {"agree": 6, "disagree": 0}, "on_each_pair's_order": {"agree": 15, "disagree": 0}}}, "top_over_the_element_eV": {"count": 6, "mean": {"r²SCAN": 0.92, "PBEsol": 0.92, "RPBE": 0.96}, "r²SCAN's_range": [1.47], "r²SCAN's_standard_error": 0.23, "methods'_agreement_beyond_0.05_eV": {"on_each_member's_sign": {"agree": 5, "disagree": 0, "too_close_to_tell": 1}, "on_each_pair's_order": {"agree": 13, "disagree": 0, "too_close_to_tell": 2}}}}, "voids": [{"cell": 1, "took_the_site_of_a_host_atom": "Ru", "solution_energy_eV": {"r²SCAN": 0.3, "PBEsol": 0.3, "RPBE": 0.45}, "barrier_eV": {"r²SCAN": 0.71, "PBEsol": 0.69, "RPBE": 0.56}, "top_over_the_element_eV": {"r²SCAN": 1.0, "PBEsol": 0.99, "RPBE": 1.01}, "end_over_start_eV": {"r²SCAN": -0.13, "PBEsol": -0.08, "RPBE": -0.19}, "log10_of_the_hop's_rate_per_s": {"100 °C": {"r²SCAN": 3.4, "PBEsol": 3.6, "RPBE": 5.3, "spread": 1.9}, "400 °C": {"r²SCAN": 7.9, "PBEsol": 8.0, "RPBE": 8.9, "spread": 1.0}}, "in_r²SCAN": {"start's_distance_from_the_void_Å": 1.2, "at_the_start": {"neighbours": {"Ru": {"count": 6, "shortest_Å": 2.45, "mean_Å": 2.57}, "Ta": {"count": 4, "shortest_Å": 2.63, "mean_Å": 2.9}}, "charge_e": 0.04, "volume_Å³": 12.5, "moment_μB": 0.0}, "host_atoms_displaced_over_1_Å_at_the_start": {"Ru": 1}, "rise_in_the_cell's_pressure_on_insertion_GPa": 2.23, "estimated_change_at_a_relaxed_volume_eV": {"solution_energy": -0.09, "barrier": -0.04}, "at_the_top": {"neighbours": {"Ru": {"count": 6, "shortest_Å": 2.43, "mean_Å": 2.76}, "Ta": {"count": 5, "shortest_Å": 2.51, "mean_Å": 2.78}}, "charge_e": -0.15, "volume_Å³": 13.6, "moment_μB": 0.0}, "moving_most_across_the_top": "Ru, 2.5 Å from the guest", "at_the_end": {"neighbours": {"Ru": {"count": 7, "shortest_Å": 2.5, "mean_Å": 2.7}, "Ta": {"count": 4, "shortest_Å": 2.67, "mean_Å": 2.81}}, "charge_e": -0.03, "volume_Å³": 13.3, "moment_μB": 0.0}, "jump_Å": 2.36, "neighbours_left_behind": 4, "other_atoms_that_moved_over_1_Å": ["Ru 2.7", "Ru 1.7", "Ta 1.5", "Ru 1.2"], "band": [[0.0, 0.0], [0.0, 0.06], [0.3, 0.33], [0.7, 0.59], [1.2, 0.69], [1.4, 0.46], [1.6, 0.41], [1.9, 0.54], [2.2, 0.57], [2.3, 0.32], [2.4, 0.16]], "other_bands'_tops_eV": ["0.92 (unfinished)", "1.42 (unfinished)", "1.46 (unfinished)", "1.52 (unfinished)", "1.60 (unfinished)"], "moved_with_spin": false, "rise_in_the_cell's_pressure_from_start_to_top_GPa": 0.47}}, {"cell": 1, "took_the_site_of_a_host_atom": "Ru", "solution_energy_eV": {"r²SCAN": 0.18, "PBEsol": 0.22, "RPBE": 0.23}, "end_over_start_eV": {"PBEsol": 0.95, "RPBE": 0.9}, "log10_of_the_hop's_rate_per_s": {"100 °C": {"r²SCAN": -4.0, "PBEsol": -4.8, "RPBE": -3.1, "spread": 1.7}, "400 °C": {"r²SCAN": 3.8, "PBEsol": 3.4, "RPBE": 4.3, "spread": 0.9}}, "in_r²SCAN": {"start's_distance_from_the_void_Å": 1.8, "at_the_start": {"neighbours": {"Ru": {"count": 6, "shortest_Å": 2.58, "mean_Å": 2.66}, "Ta": {"count": 4, "shortest_Å": 2.69, "mean_Å": 2.91}}, "charge_e": 0.02, "volume_Å³": 13.7, "moment_μB": 0.0, "atoms_near": "Ru -1.54 1.75 1.12; Ru 0.92 1.16 2.12; Ru -1.61 -1.97 0.59; Ru -0.39 1.05 -2.44; Ru 1.26 -1.46 1.88; Ta -0.31 -1.91 -1.87; Ta 0.76 2.66 -0.22; Ru -2.60 -0.10 -0.99; Ta 2.92 0.30 0.74; Ta 2.18 0.54 -2.24; Ru -0.91 -0.70 2.96; Ru 2.32 -1.97 -1.60; Ru 1.01 -3.32 0.19"}, "host_atoms_displaced_over_1_Å_at_the_start": {"Ru": 2, "Ta": 1}, "rise_in_the_cell's_pressure_on_insertion_GPa": 2.81, "estimated_change_at_a_relaxed_volume_eV": {"solution_energy": -0.14, "barrier": -0.06}, "at_the_top": {"neighbours": {"Ru": {"count": 7, "shortest_Å": 2.52, "mean_Å": 2.74}, "Ta": {"count": 4, "shortest_Å": 2.77, "mean_Å": 2.93}}, "charge_e": 0.09, "volume_Å³": 13.8, "moment_μB": 0.0, "atoms_near": "Ru -1.79 -0.88 -1.55; Ru 1.90 0.51 1.62; Ru -0.85 1.90 1.59; Ru -0.78 -2.55 0.24; Ta 1.71 2.04 -0.75; Ta 0.74 -2.06 -1.78; Ru 0.16 -1.40 2.48; Ru 0.64 0.42 -2.77; Ta -2.61 -0.11 1.30; Ru 2.11 -2.09 0.91; Ta -1.27 1.89 -2.26; Ru -0.40 3.51 -0.57"}, "moving_most_across_the_top": "Ru, 5.5 Å from the guest", "at_the_end": {"neighbours": {"Ru": {"count": 5, "shortest_Å": 2.5, "mean_Å": 2.7}, "Ta": {"count": 5, "shortest_Å": 2.74, "mean_Å": 2.88}}, "charge_e": 0.04, "volume_Å³": 13.6, "moment_μB": 0.0}, "jump_Å": 2.12, "neighbours_left_behind": 5, "other_atoms_that_moved_over_1_Å": ["Ru 2.0", "Ta 1.8", "Ta 1.8", "Ru 1.6", "Ta 1.1"], "band": [[0.0, 0.0], [0.1, 0.11], [0.1, 0.33], [0.3, 0.48], [0.8, 0.9], [1.1, 1.08], [1.3, 1.26], [1.5, 1.13], [1.8, 0.95], [2.0, 0.87], [2.1, 0.81]], "other_bands'_tops_eV": ["1.74", "2.43", "2.64", "1.48 (to no well)", "1.49 (unfinished)", "2.65 (unfinished)", "3.06 (unfinished)"], "moved_with_spin": false, "rise_in_the_cell's_pressure_from_start_to_top_GPa": 0.54}}, {"cell": 2, "doubts": ["Some of these results are doubtful; see the notes after them."], "solution_energy_eV": {"r²SCAN": -0.98, "PBEsol": -1.07, "RPBE": -0.81}, "barrier_eV": {"r²SCAN": 1.94, "PBEsol": 2.01, "RPBE": 1.82}, "top_over_the_element_eV": {"r²SCAN": 0.96, "PBEsol": 0.95, "RPBE": 1.0}, "end_over_start_eV": {"r²SCAN": 1.49, "PBEsol": 1.55, "RPBE": 1.36}, "log10_of_the_hop's_rate_per_s": {"100 °C": {"r²SCAN": -13.3, "PBEsol": -14.3, "RPBE": -11.6, "spread": 2.7}, "400 °C": {"r²SCAN": -1.4, "PBEsol": -1.9, "RPBE": -0.4, "spread": 1.5}}, "in_r²SCAN": {"start's_distance_from_the_void_Å": 0.6, "at_the_start": {"neighbours": {"Ru": {"count": 6, "shortest_Å": 2.46, "mean_Å": 2.66}, "Ta": {"count": 5, "shortest_Å": 2.59, "mean_Å": 2.81}}, "charge_e": -0.18, "volume_Å³": 13.0, "moment_μB": 0.0}, "host_atoms_displaced_over_1_Å_at_the_start": {}, "rise_in_the_cell's_pressure_on_insertion_GPa": 2.15, "estimated_change_at_a_relaxed_volume_eV": {"solution_energy": -0.08, "barrier": -0.1}, "at_the_top": {"neighbours": {"Ru": {"count": 5, "shortest_Å": 2.46, "mean_Å": 2.55}, "Ta": {"count": 4, "shortest_Å": 2.64, "mean_Å": 2.77}}, "charge_e": -0.03, "volume_Å³": 13.3, "moment_μB": 0.0, "atoms_near": "Ru -0.70 1.86 1.44; Ru -0.14 2.13 -1.24; Ru 2.01 -1.26 0.82; Ru 1.86 -0.11 -1.76; Ta 0.08 -2.50 -0.85; Ta 0.36 -0.32 2.66; Ru -1.97 -0.85 1.72; Ta -2.57 1.21 -0.19; Ta -0.94 0.15 -2.71; Ta -2.76 -1.95 -0.31"}, "moving_most_across_the_top": "Ru, 4.0 Å from the guest", "at_the_end": {"neighbours": {"Ru": {"count": 6, "shortest_Å": 2.52, "mean_Å": 2.68}, "Ta": {"count": 5, "shortest_Å": 2.78, "mean_Å": 2.83}}, "charge_e": 0.05, "volume_Å³": 13.0, "moment_μB": 0.0}, "jump_Å": 2.19, "neighbours_left_behind": 5, "other_atoms_that_moved_over_1_Å": ["Ta 2.2", "Ru 1.9"], "band": [[0.0, 0.0], [0.2, 0.35], [0.5, 1.22], [1.1, 1.6], [1.4, 1.71], [1.7, 1.8], [1.8, 2.0], [1.9, 1.62], [2.1, 1.47], [2.2, 1.42], [2.2, 1.44]], "band's_warnings": ["neb_end_point"], "other_bands'_tops_eV": ["2.53 (to no well)", "2.22 (unfinished)", "2.24 (unfinished)", "2.45 (unfinished)", "2.49 (unfinished)"], "proposed_paths_that_gave_no_band": 1, "moved_with_spin": false, "rise_in_the_cell's_pressure_from_start_to_top_GPa": 1.06}, "notes_on_the_results": {"doubts": ["The motion across the top is chiefly that of other atoms, so the barrier of the hopping atom's own step may differ."]}}, {"cell": 2, "took_the_site_of_a_host_atom": "Ru", "solution_energy_eV": {"r²SCAN": -0.77, "PBEsol": -0.87, "RPBE": -0.68}, "barrier_eV": {"r²SCAN": 2.24, "PBEsol": 2.37, "RPBE": 2.17}, "top_over_the_element_eV": {"r²SCAN": 1.47, "PBEsol": 1.5, "RPBE": 1.49}, "end_over_start_eV": {"r²SCAN": 0.28, "PBEsol": 0.27, "RPBE": 0.31}, "log10_of_the_hop's_rate_per_s": {"100 °C": {"r²SCAN": -17.4, "PBEsol": -19.1, "RPBE": -16.4, "spread": 2.7}, "400 °C": {"r²SCAN": -3.6, "PBEsol": -4.6, "RPBE": -3.1, "spread": 1.5}}, "in_r²SCAN": {"start's_distance_from_the_void_Å": 1.6, "at_the_start": {"neighbours": {"Ru": {"count": 8, "shortest_Å": 2.44, "mean_Å": 2.69}, "Ta": {"count": 3, "shortest_Å": 2.79, "mean_Å": 2.94}}, "charge_e": 0.23, "volume_Å³": 12.5, "moment_μB": 0.0}, "host_atoms_displaced_over_1_Å_at_the_start": {"Ru": 2}, "rise_in_the_cell's_pressure_on_insertion_GPa": 2.29, "estimated_change_at_a_relaxed_volume_eV": {"solution_energy": -0.09, "barrier": -0.05}, "at_the_top": {"neighbours": {"Ru": {"count": 7, "shortest_Å": 2.29, "mean_Å": 2.54}, "Ta": {"count": 2, "shortest_Å": 2.88, "mean_Å": 2.97}}, "charge_e": 0.36, "volume_Å³": 11.5, "moment_μB": 0.0}, "moving_most_across_the_top": "Ru, 2.3 Å from the guest", "at_the_end": {"neighbours": {"Ru": {"count": 6, "shortest_Å": 2.55, "mean_Å": 2.68}, "Ta": {"count": 5, "shortest_Å": 2.6, "mean_Å": 2.84}}, "charge_e": -0.06, "volume_Å³": 13.2, "moment_μB": 0.0}, "jump_Å": 2.67, "neighbours_left_behind": 6, "other_atoms_that_moved_over_1_Å": ["Ru 2.6"], "band": [[0.0, 0.0], [0.6, 0.62], [1.0, 0.79], [1.1, 1.51], [1.4, 2.29], [1.4, 2.16], [1.8, 2.11], [1.5, 1.52], [1.4, 1.06], [2.1, 0.79], [2.7, 0.32]], "other_bands'_tops_eV": ["4.78", "3.22 (unfinished)", "3.70 (unfinished)"], "moved_with_spin": false, "rise_in_the_cell's_pressure_from_start_to_top_GPa": 0.56}}, {"cell": 3, "solution_energy_eV": {"r²SCAN": -0.31, "PBEsol": -0.36, "RPBE": -0.24}, "barrier_eV": {"r²SCAN": 1.01, "PBEsol": 0.82, "RPBE": 0.94}, "top_over_the_element_eV": {"r²SCAN": 0.7, "PBEsol": 0.46, "RPBE": 0.69}, "end_over_start_eV": {"r²SCAN": 0.71, "PBEsol": 0.64, "RPBE": 0.68}, "log10_of_the_hop's_rate_per_s": {"100 °C": {"r²SCAN": -0.7, "PBEsol": 1.8, "RPBE": 0.3, "spread": 2.5}, "400 °C": {"r²SCAN": 5.6, "PBEsol": 7.0, "RPBE": 6.1, "spread": 1.4}}, "in_r²SCAN": {"start's_distance_from_the_void_Å": 4.2, "at_the_start": {"neighbours": {"Ru": {"count": 9, "shortest_Å": 2.43, "mean_Å": 2.64}, "Ta": {"count": 3, "shortest_Å": 2.71, "mean_Å": 3.13}}, "charge_e": 0.33, "volume_Å³": 11.3, "moment_μB": 0.0}, "host_atoms_displaced_over_1_Å_at_the_start": {"Ru": 9, "Ta": 3}, "rise_in_the_cell's_pressure_on_insertion_GPa": 2.76, "estimated_change_at_a_relaxed_volume_eV": {"solution_energy": -0.14, "barrier": 0.03}, "at_the_top": {"neighbours": {"Ru": {"count": 8, "shortest_Å": 2.37, "mean_Å": 2.57}, "Ta": {"count": 2, "shortest_Å": 2.6, "mean_Å": 2.97}}, "charge_e": 0.18, "volume_Å³": 11.5, "moment_μB": 0.0}, "moving_most_across_the_top": "the guest", "at_the_end": {"neighbours": {"Ru": {"count": 8, "shortest_Å": 2.4, "mean_Å": 2.58}, "Ta": {"count": 2, "shortest_Å": 2.59, "mean_Å": 2.79}}, "charge_e": 0.18, "volume_Å³": 11.5, "moment_μB": 0.0}, "jump_Å": 2.59, "neighbours_left_behind": 7, "other_atoms_that_moved_over_1_Å": ["Ta 1.9", "Ru 1.7", "Ru 1.4", "Ru 1.4", "Ta 1.1", "Ru 1.1"], "band": [[0.0, 0.0], [0.1, 0.23], [0.1, 0.61], [0.2, 0.69], [0.6, 0.92], [0.9, 1.06], [1.2, 0.97], [1.4, 1.06], [2.0, 1.08], [2.5, 1.05], [2.6, 0.77]], "other_bands'_tops_eV": ["1.98 (unfinished)", "2.15 (unfinished)", "2.27 (unfinished)", "2.29 (unfinished)"], "proposed_paths_that_gave_no_band": 1, "moved_with_spin": false, "rise_in_the_cell's_pressure_from_start_to_top_GPa": -0.28}}, {"cell": 3, "solution_energy_eV": {"r²SCAN": -1.37, "PBEsol": -1.45, "RPBE": -1.17}, "end_over_start_eV": {"PBEsol": 0.42}, "log10_of_the_hop's_rate_per_s": {"100 °C": {"r²SCAN": -5.1, "PBEsol": -7.7, "RPBE": -4.9, "spread": 2.8}, "400 °C": {"r²SCAN": 3.2, "PBEsol": 1.7, "RPBE": 3.3, "spread": 1.6}}, "host_settled_by_eV": {"r²SCAN": 0.26}, "in_r²SCAN": {"start's_distance_from_the_void_Å": 0.7, "at_the_start": {"neighbours": {"Ru": {"count": 5, "shortest_Å": 2.48, "mean_Å": 2.52}, "Ta": {"count": 4, "shortest_Å": 2.65, "mean_Å": 2.76}}, "charge_e": -0.07, "volume_Å³": 12.8, "moment_μB": 0.0, "atoms_near": "Ru 1.09 -0.74 -2.10; Ru 2.20 1.07 0.54; Ru -0.09 2.09 1.39; Ru 0.98 -2.32 0.25; Ru -2.14 0.21 1.46; Ta -1.77 0.52 -1.90; Ta 0.47 -0.55 2.58; Ta -1.86 -1.95 -0.41; Ta 0.35 2.76 -1.14; Ru -2.33 2.54 -0.28; Ru -1.05 -2.58 2.05; Ru 3.27 -1.27 -0.37"}, "host_atoms_displaced_over_1_Å_at_the_start": {"Ru": 6}, "rise_in_the_cell's_pressure_on_insertion_GPa": 1.77, "estimated_change_at_a_relaxed_volume_eV": {"solution_energy": -0.06, "barrier": -0.05}, "at_the_top": {"neighbours": {"Ru": {"count": 7, "shortest_Å": 2.46, "mean_Å": 2.54}, "Ta": {"count": 4, "shortest_Å": 2.69, "mean_Å": 3.01}}, "charge_e": 0.17, "volume_Å³": 11.7, "moment_μB": 0.0}, "moving_most_across_the_top": "Ru, 2.5 Å from the guest", "at_the_end": {"neighbours": {"Ru": {"count": 8, "shortest_Å": 2.49, "mean_Å": 2.66}, "Ta": {"count": 3, "shortest_Å": 2.72, "mean_Å": 2.79}}, "charge_e": 0.16, "volume_Å³": 12.1, "moment_μB": 0.0}, "jump_Å": 2.43, "neighbours_left_behind": 4, "other_atoms_that_moved_over_1_Å": ["Ru 2.6", "Ru 2.4"], "band": [[0.0, 0.0], [0.2, 0.24], [0.5, 0.72], [1.0, 0.99], [1.5, 1.13], [1.8, 1.06], [2.0, 1.0], [2.1, 1.2], [2.3, 1.28], [2.4, 0.91], [2.4, 0.42]], "other_bands'_tops_eV": ["1.48 (unfinished)", "1.86 (unfinished)", "2.27 (unfinished)", "2.42 (unfinished)", "2.43 (unfinished)"], "moved_with_spin": false, "rise_in_the_cell's_pressure_from_start_to_top_GPa": 0.7}}], "run_times": ["a search for paths on the learned potential PET-MAD-S 1.6 (101 atoms): 3,574 s on 16 vCPUs (Intel Xeon).", "r²SCAN relaxations and elastic bands in our DFT code, for a guest in a void, 16 runs (101 atoms): 25 to 243 s each on one H100.", "searches for saddles and their ends with a learned potential, and not DFT, 7 runs (101 atoms): 48 to 83 s each on one shared H100.", "searches for lower electronic states, and single points in r²SCAN, PBEsol and RPBE, in our DFT code, 8 runs (100 to 101 atoms): 60 to 173 s each on one H100.", "a search for paths on the learned potential PET-MAD-S 1.6 (101 atoms): 2,512 s on 4 vCPUs (AMD EPYC).", "r²SCAN relaxation of an element's crystal in our DFT code (4 atoms): 23 s on 8 vCPUs (AMD EPYC).", "PBEsol relaxation of an element's crystal in our DFT code (4 atoms): 18 s on 8 vCPUs (AMD EPYC).", "RPBE relaxation of an element's crystal in our DFT code (4 atoms): 18 s on 8 vCPUs (AMD EPYC).", "searches for lower electronic states, and single points in r²SCAN, PBEsol and RPBE, in our DFT code, 2 runs (100 atoms): 44 to 48 s each on one H200."]}